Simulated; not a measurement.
{"formula": "ThAu2Al2", "space_group": "P4/nmm", "property": "phonon-limited electrical resistivity", "method": {"name": "Harmonic phonons and their coupling to the electrons by linear response in PBEsol, with spin–orbit coupling, and then the Boltzmann equation, whose result our own script scales to the converged plasma energy", "program": "dft", "known_error": "In our tests on 16 heavy metals it gave 0.6 to 1.3 times the measured resistivities, and typically 0.85 times."}, "notes": ["The mesh of phonons stands for a supercell 12 Å wide. The electrons' smearing of 0.4 eV, with which the phonons were calculated, can hide a weak charge-density wave.", "The resistivity that is given without an axis is the inverse of the conductivity's mean over directions, the mean free path is a mean too, and the plasma energy a root mean square.", "In our tests on 19 superconductors, which were without spin–orbit coupling, λ in PBEsol missed the value inferred from experiment by a factor of 1.4 on average.", "It's in PBEsol since the DFT code's linear response in r²SCAN doesn't take spin–orbit coupling."], "caution": "Some of these results are doubtful; see the notes after them.", "values": {"resistivity_300K_microohm_cm": 27, "resistivity_by_axis_300K_microohm_cm": {"a": 22, "c": 56}, "resistivity_rise_300K_percent_per_K": 0.35, "resistivity_77K_microohm_cm": 5.4, "resistivity_of_8nm_wire_along_best_of_three_axes_300K_microohm_cm": 35, "current_weighted_mean_free_path_300K_nm": 6.5, "drude_lifetime_300K_fs": 11, "electronic_thermal_conductivity_by_wiedemann_franz_300K_W_per_m_K": 27, "plasma_energy_eV": 4.1, "root_mean_square_fermi_speed_1e6_m_per_s": 0.54, "states_of_both_spins_at_fermi_level_per_eV_per_atom": 0.44, "electron_phonon_coupling_lambda": 0.37, "transport_electron_phonon_coupling": 0.4, "phonon_energy_below_which_half_of_the_transport_coupling_lies_meV": 9.3}, "structure": {"origin_choice": 2, "cell": {"a": 4.391, "c": 10.435}, "sites": [["Th", "2c", 0.25, 0.25, 0.2475], ["Au", "2a", 0.75, 0.25, 0], ["Au", "2c", 0.25, 0.25, 0.63], ["Al", "2b", 0.75, 0.25, 0.5], ["Al", "2c", 0.25, 0.25, 0.8694]], "relaxed_in": "r²SCAN", "starting_structure": "a calculated one from the Materials Project"}, "ground_state": {"method": "r²SCAN", "program": "dft", "energy_above_hull_meV_per_atom": 0, "magnetic_order": "none"}, "notes_on_the_results": {"notes": ["The values aren't for the structure given, but for the one to which it relaxes again in PBEsol without spin–orbit coupling, where its volume is 1.9% smaller.", "In μΩ cm, the resistivity is 1207 times the transport coupling, λ_tr, over the square of the plasma energy in eV, times 0.97 for how fully 300 K excites the phonons, and times 0.98 for the rest: the current favours the states that scatter least, and the bands change within kT of the Fermi level. The rise with temperature and the value at 77 K are by Ziman's formula, which at 77 K lay 10 to 80% above the full Boltzmann equation in our tests.", "The wire is a square one along a, the best of three directions at right angles, whose walls scatter every electron diffusely.", "The mean free path isn't scaled to the converged plasma energy, and its convergence with the mesh for the Fermi surface wasn't checked. With an eighth of the points on the mesh for the Fermi surface, the resistivity comes out 2% higher, and changes by up to 3% along single directions, and the wire's differs by 2%. The full mesh's density of states is within 3% of the converged one. The phonons' own mesh wasn't refined. The phonons were calculated directly at only some of the wavevectors that would double the primitive cell, so an instability there could be missed. They are only interpolated at q = (0, 0, 0.5), q = (0.5, 0, 0.5) and q = (0.5, 0.5, 0.5) in the reciprocal axes of the cell that is given."]}, "run_times": {"this_property": ["PBEsol single point, 2 runs (10 atoms): 5 s (64 k-points) and 13 s (432 k-points) on 4 vCPUs (AMD EPYC).", "PBEsol relaxation (10 atoms, 196 k-points, 6 steps): 49 s on 4 vCPUs (AMD EPYC).", "PBEsol+SOC DFPT electron–phonon coupling with its ground state, Boltzmann resistivity and Eliashberg equations (10 atoms, 216 k-points, 8-point q-mesh, 4,096-point fine k- and q-mesh): 1.9 h on 60 vCPUs (AMD EPYC).", "Together these used 113 vCPU-hours."]}}